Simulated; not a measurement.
{"formula": "MnAlF5", "space_group": "C2/c", "property": "electronic permittivity and Born charges", "method": {"name": "HSE06 perturbation theory, with the ions held, on the structure from r²SCAN+U (U = 1.7 eV on Mn), in its magnetic order", "program": "dft", "known_error": "In our tests of HSE06 on 15 magnetic insulators, beside four in which it gave no value or didn't finish, the electronic permittivity was typically 6% from the measured one, and no crystal's mean error was much over 10%, except in two compounds of Eu, whose values were 20 and 51% too high."}, "notes": ["The indices and the reflectance, at normal incidence, hold well below the gap and above the vibrations, and the polarisability is by Clausius and Mossotti's relation. A single permittivity is a mean over directions, and the single index and the reflectance follow from the mean electronic permittivity. The principal indices are listed lowest first, and the birefringence is their spread.", "Tensors have x along a and y in the plane of a and b, and a Born tensor is that of the atom at its site's listed position, with a row for each direction of the field. An element's sites are numbered in the structure's order.", "The structure's stability wasn't tested in HSE06.", "The remaining notes are on the crystal's structure and ground state.", "In our tests on five chlorides and bromides, the gap in r²SCAN with a U was up to 1.5 eV too narrow. We have tested no fluoride, whose gap may be several eV too narrow.", "r²SCAN+U can choose the wrong magnetic order, or give one to a crystal that really has none."], "values": {"electronic_permittivity": 2.04, "refractive_index": 1.43, "principal_refractive_indices": [1.425, 1.426, 1.435], "birefringence": 0.01, "reflectance_below_the_gap": 0.031, "electronic_polarisability_Å3_per_formula_unit": 5.16, "electronic_permittivity_tensor": [[2.04, 0, -0.01], [0, 2.03, 0], [-0.01, 0, 2.05]], "born_charges_e": [{"site": "Mn", "mean": 2.36, "tensor": [[2.44, 0, -0.02], [0, 2.2, 0], [-0.01, 0, 2.44]]}, {"site": "Al", "mean": 3.02, "tensor": [[3.02, -0.1, 0.05], [-0.07, 3.06, 0.11], [0.03, 0.07, 2.97]]}, {"site": "F1", "mean": -1.09, "tensor": [[-0.86, 0, 0.34], [0, -0.98, 0], [0.35, 0, -1.43]]}, {"site": "F2", "mean": -1.09, "tensor": [[-0.78, -0.06, 0.19], [-0.04, -1.41, 0.09], [0.2, 0.1, -1.1]]}, {"site": "F3", "mean": -1.05, "tensor": [[-1.52, -0.06, -0.38], [-0.05, -0.73, -0.01], [-0.38, -0.02, -0.9]]}]}, "structure": {"cell": {"a": 8.4, "b": 6.174, "c": 7.171, "beta": 115.35}, "sites": [["Mn", "4e", 0, 0.4671, 0.25], ["Al", "4a", 0, 0, 0], ["F", "4e", 0, 0.0544, 0.25], ["F", "8f", 0.015, 0.2905, 0.9776], ["F", "8f", 0.2327, 0.0234, 0.6198]], "relaxed_in": "r²SCAN+U (U = 1.7 eV on Mn)", "starting_structure": "a calculated one from the Open Quantum Materials Database"}, "ground_state": {"method": "r²SCAN+U", "program": "dft", "energy_above_hull_meV_per_atom": 13, "magnetic_order": "antiferromagnetic"}, "run_times": {"this_property": ["HSE06 single point (14 atoms, 16 k-points, spin-polarised): 9 s on 16 vCPUs (AMD EPYC).", "HSE06 DFPT permittivity and Born charges with their ground state (14 atoms, 16 k-points, further k-points of its own for the field's response, spin-polarised): 2.9 min on 16 vCPUs (Intel Xeon).", "Together these used 49 vCPU-minutes."]}}